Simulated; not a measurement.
{"formula": "CaLaSn4", "space_group": "Cmcm", "property": "Bader charges", "method": {"name": "r²SCAN, with Bader's analysis of the density", "program": "our DFT code", "known_error": "In our tests on over 100 crystals, our DFT code's and VASP's mean charges of an element differed by 0.01 e in the median, and by about 0.3 e at most, in perchlorates, where our DFT code's match a calculation with all the electrons."}, "notes": ["Sites are numbered by element in the order of the structure's list, and are given only where an element's atoms differ by 0.05 e or more.", "A Bader charge is not an oxidation state: in a salt it's usually smaller, and in an alloy it also counts how the atoms share the space.", "Our own script averages the atoms' charges, and gives any maximum of the density on a bond between two like atoms of a non-metal or metalloid to those atoms.", "Electrons between the atoms, as in an electride, count as an atom's unless the density has a maximum there.", "The values leave out spin–orbit coupling."], "structure": {"cell": {"a": 4.88, "b": 21.511, "c": 6.741}, "sites": [["Ca", "4c", 0, 0.2719, 0.25], ["La", "4c", 0, 0.5762, 0.25], ["Sn", "4a", 0, 0, 0], ["Sn", "4c", 0, 0.4217, 0.25], ["Sn", "8f", 0, 0.1508, 0.526]], "relaxed_in": "r²SCAN", "starting_structure": "a calculated one from the Alexandria database"}, "values": {"mean_charges_e": {"Ca": 1.35, "La": 1.36, "Sn": -0.68}, "charges_of_unlike_sites_e": {"Sn1": -0.45, "Sn2": -0.36, "Sn3": -0.95}, "mean_basin_volumes_Å3": {"Ca": 16.5, "La": 24.5, "Sn": 34.0}}, "ground_state": {"method": "r²SCAN", "program": "our DFT code", "energy_above_hull_meV_per_atom": 81, "magnetic_order": "none"}, "run_times": {"this_property": ["Our DFT code, r²SCAN single point with Bader charges (12 atoms, 280 k-points): 14 s on 16 vCPUs (AMD EPYC)."]}}